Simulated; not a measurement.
{"formula": "MgNbRhIr", "space_group": "F-43m", "property": "Bader charges", "method": {"name": "r²SCAN, with Bader's analysis of the density", "program": "our DFT code", "known_error": "In our tests on over 100 crystals, our DFT code's and VASP's mean charges of an element differed by 0.01 e in the median, and by about 0.3 e at most, in perchlorates, where our DFT code's match a calculation with all the electrons."}, "notes": ["A Bader charge is not an oxidation state: in a salt it's usually smaller, and in an alloy it also counts how the atoms share the space.", "Our own script averages the atoms' charges, and gives any maximum of the density on a bond between two like atoms of a non-metal or metalloid to those atoms.", "Electrons between the atoms, as in an electride, count as an atom's unless the density has a maximum there.", "The values leave out spin–orbit coupling."], "caution": "The crystal's structure or ground state is in some doubt; see the notes after the results.", "values": {"mean_charges_e": {"Mg": 1.61, "Nb": 1.42, "Rh": -1.15, "Ir": -1.87}, "mean_basin_volumes_Å3": {"Mg": 4.9, "Nb": 12.9, "Rh": 19.9, "Ir": 24.0}}, "structure": {"cell": {"a": 6.273}, "sites": [["Mg", "4a", 0, 0, 0], ["Nb", "4b", 0.5, 0.5, 0.5], ["Rh", "4c", 0.25, 0.25, 0.25], ["Ir", "4d", 0.75, 0.75, 0.75]], "relaxed_in": "r²SCAN", "starting_structure": "a calculated one from the Alexandria database"}, "ground_state": {"method": "r²SCAN", "program": "our DFT code", "energy_above_hull_meV_per_atom": 41, "magnetic_order": "none", "kind_of_order_is_decided_in_this_method": false}, "notes_on_the_results": {"notes": ["The remaining notes are on the crystal's structure and ground state.", "The magnetic order is undecided, since the lowest states are too close to rank with confidence."]}, "run_times": {"this_property": ["Our DFT code, r²SCAN single point with Bader charges (4 atoms, 15×15×15 k-mesh): 15 s on 4 vCPUs (AMD EPYC)."]}}